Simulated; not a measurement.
{"formula": "Li2B4O7", "space_group": "I4_1cd", "property": "a structure, formation energy and energy above competing phases from up to four learned potentials", "method": {"name": "a look by learned potentials, starting from the crystal as relaxed in r²SCAN", "program": "UPET 0.3.1; MACE 0.3.16; ASE 3.30", "run_in": "the learned potential PET-MAD", "as_run": ["Learned potentials relaxed the crystal again, with its symmetry kept, so the structure and all values here come from their relaxations and not from DFT's. They give no moments and no gap. This is PET-MAD's structure."], "in_general": "Up to four learned potentials, and not DFT, relax the crystal, its elements and its likeliest competing phases: PET-MAD 1.6 and PET-OMATPES, which learned r²SCAN, and PET-OMat and MACE-MPA-0, which learned PBE. The first that suits it gives the values. None has dispersion or tells magnetic orders apart. For nine in ten dense, nonmagnetic crystals, volume was within 1% of r²SCAN's, and energy above competing phases within 25 meV per atom. ASE relaxes each structure, and our own scripts compare their energies. A gas is taken as a solid, with a fixed correction to r²SCAN's gas in the potentials that learned that functional."}, "notes": ["potential | learned from | space group | volume (Å³ per atom) | formation energy (eV per atom) | height above the lowest mixture (meV per atom)", "Fixed settings of the potentials' relaxations of a crystal and its competing phases, unless a run says otherwise: BFGS moves the atoms and the cell together, in steps of up to 0.15 Å, until the forces are under 0.003 eV/Å or ten energies in a row lie within 0.04 meV per atom. It stops after 300 steps, or fewer in a cell of over 20 atoms, and has then settled only if its energy moved by under 2 meV per atom in the last fifth of those steps."], "values": {"volume_in_a_learned_potential_at_its_own_relaxed_structure_in_Å³_per_atom": 8.98, "formation_energy_in_a_learned_potential_at_its_own_relaxed_structures_in_eV_per_atom": -2.599, "energy_above_competing_phases_in_a_learned_potential_at_its_own_relaxed_structures_in_meV_per_atom": 2}, "structure": {"cell": {"a": 9.443, "c": 10.471}, "sites": [["Li", "16b", 0.157, 0.1727, 0], ["B", "16b", 0.0521, 0.1127, 0.7408], ["B", "16b", 0.0853, 0.3317, 0.6092], ["O", "8a", 0, 0, 0.1613], ["O", "16b", 0.058, 0.3438, 0.0889], ["O", "16b", 0.0689, 0.1778, 0.3134], ["O", "16b", 0.1362, 0.2192, 0.6752]], "relaxed_in": "r²SCAN", "starting_structure": "a measured one from the Crystallography Open Database"}, "notes_on_the_results": {"notes": ["Learned potentials relaxed the crystal again, with its symmetry kept, so the structure and all values here come from their relaxations and not from DFT's. They give no moments and no gap. This is PET-MAD's structure.", "Relaxed Li₂B₄O₇: space group I4_1cd, 52 atoms in the primitive cell, 8.98 Å³ per atom, 2.41 g/cm³", "{\"group\": \"I4_1cd\", \"cell\": {\"a\": 9.446, \"c\": 10.465}, \"sites\": [[\"Li\", \"16b\", 0.1577, 0.1731, 0], [\"B\", \"16b\", 0.0523, 0.1126, 0.7405], [\"B\", \"16b\", 0.0851, 0.3316, 0.6088], [\"O\", \"8a\", 0, 0, 0.1611], [\"O\", \"16b\", 0.0581, 0.3432, 0.0882], [\"O\", \"16b\", 0.0686, 0.1773, 0.3134], [\"O\", \"16b\", 0.1362, 0.2193, 0.6748]]}", "Neighbours: Li has 7 O (4 at 1.96 to 2.08 and 3 at 2.78 to 2.90 Å) [1 more O at 3.24 Å]. B1 has 4 O at 1.44 to 1.51 Å. B2 has 3 O (1 at 1.35 and 2 at 1.37 Å). O1 has 2 B at 1.44 Å (109° apart) and 2 Li at 2.78 Å. O2 has 2 B at 1.37 and 1.51 Å (120° apart) and 2 Li at 2.01 and 2.08 Å. O3 and O4 have 2 B at 1.35 to 1.50 Å (116 to 126° apart) and 1 Li at 1.96 to 2.05 Å. The shortest Li–B distance is 2.63 Å and Li–Li 3.07 Å.", "PET-MAD | r²SCAN | I4_1cd | 8.98 | −2.599 | 2", "PET-OMATPES | r²SCAN | I4_1cd | 8.87 | −2.583 | 3", "PET-OMat | PBE | I4_1cd | 9.58 | −2.430 | 2", "MACE-MPA-0 | PBE | I4_1cd | 9.73 | −2.387 | 2", "Each potential's energies are on its own scale. It relaxed the elements too, and the listed phases that were likeliest to compete: 6 compounds of other formulas. In PET-MAD the energy above these competing phases is 2 meV per atom, which is the height above the mixture.", "In PET-MAD, PET-OMATPES and PET-OMat, the lowest mixture is 85% Li₃B₇O₁₂ (from the Materials Project, space group P-1) and 15% LiBO₂ (from the Materials Project, space group I-42d), by atoms. In MACE-MPA-0, it is 85% Li₃B₇O₁₂ (from the Materials Project, space group P-1) and 15% LiBO₂ (from the Materials Project, space group P2_1/c), by atoms.", "Relaxing the crystal took 11 steps in PET-MAD, 24 steps in PET-OMATPES (from PET-MAD's result), 31 steps in PET-OMat and 36 steps in MACE-MPA-0."]}, "run_times": {"this_calculation": ["The learned potentials MACE-MPA-0, PET-MAD, PET-OMat and PET-OMATPES, relaxation in each, 11 runs: from 20 s (1 atom) to 4.2 min (76 atoms) on 4 vCPUs (AMD EPYC), summing to 16 min.", "The learned potentials MACE-MPA-0, PET-MAD, PET-OMat and PET-OMATPES, relaxation in each (128 atoms): 7.3 min on 16 vCPUs (AMD EPYC).", "Together these used 3.1 vCPU-hours."]}}